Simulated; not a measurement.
{"formula": "Rb2Ag2PdCl6", "space_group": "C2/m", "property": "refractive index and optical absorption", "method": {"name": "r²SCAN+rVV10 by independent particles, moved to HSE06's gap, without excitons, local fields, phonons or spin–orbit coupling", "program": "dft", "known_error": "In our tests on 54 crystals with direct gaps over 1.2 eV, it missed the refractive index measured below the gap by 3% on average, while Abbe numbers were about a quarter too high, and absorption near the edge was often only half the measured."}, "notes": ["If this gap lies between the filled and the empty d levels of Pd, excitations within that shell can absorb light far below it.", "The onsets share the error of HSE06's gap. We have no test on such crystals, and in our tests on nine compounds of Pd, Pt or Ir without moments, none an oxide, fluoride or chloride, HSE06 missed the measured gap by 0.3 eV on average, either way.", "Coordinates of k are in the reciprocal axes of the conventional cell.", "The remaining notes are on the crystal's structure and ground state.", "r²SCAN+rVV10 puts Cu's and Ag's filled d levels too high, so such a compound's gap is typically 1 to 2 eV too narrow, and can close."], "values": {"refractive_index_at_long_wavelengths": 1.87, "electronic_permittivity": 3.51, "refractive_index_at_589_nm": 1.94, "refractive_index_at_589_nm_by_polarisation": {"at 38° from a": 1.79, "along b": 1.99, "at 46° from c": 2.02}, "birefringence_at_long_wavelengths": 0.175, "birefringence_at_589_nm": 0.225, "abbe_number": 16, "onset_of_direct_absorption_at_1_per_μm_eV": 3.13, "onset_above_band_gap_eV": 0.3, "onset_of_direct_absorption_at_10_per_μm_eV": 4.02, "direct_absorption_at_589_nm_per_μm": 0, "efficiency_of_an_ideal_solar_cell_0.5_μm_thick_by_direct_absorption_percent": 4.0}, "structure": {"cell": {"a": 15.411, "b": 6.901, "c": 5.478, "beta": 97.57}, "sites": [["Rb", "4i", 0.1968, 0, 0.726], ["Ag", "4i", 0.4612, 0, 0.2425], ["Pd", "2a", 0, 0, 0], ["Cl", "4i", 0.3045, 0, 0.2655], ["Cl", "8j", 0.0795, 0.2327, 0.235]], "relaxed_in": "r²SCAN+rVV10", "starting_structure": "a calculated one from the Alexandria database"}, "ground_state": {"method": "r²SCAN+rVV10", "program": "dft", "energy_above_hull_meV_per_atom": 30, "magnetic_order": "none"}, "notes_on_the_results": {"notes": ["Every transition is moved up by 1.22 eV, which makes the least direct gap 2.91 eV, as in HSE06. The band gap in HSE06 is 2.83 eV, and without phonons nothing is absorbed between the two.", "The transition across r²SCAN+rVV10's least direct gap, at the zone-boundary point k = (0.5, 0.5, −0.5), is forbidden or nearly so: its Kane energy 2|p|²/m is under 0.01 eV. No transition at that point up to 3.0 eV higher has a mean Kane energy of 1 eV.", "Some polarisation reaches 1 per μm at 2.93 eV, and at 3.29 eV all of them do, a spread of 0.36 eV. The first polarisation lies at 30° from c and the last at 20° from a, 88° apart.", "Up to 10 eV, the mean ε₂, smoothed by 0.1 eV, has 5 peaks, of which the lowest in energy and the most prominent are 0.90 at 3.4 eV, 2.2 at 4.9 eV, 2.3 at 5.6 eV and 2.5 at 6.8 eV.", "Sunlight (AM1.5G) offers 2.9 mA/cm² above the band gap of 2.83 eV, of which a film 500 nm thick on a mirror, with no reflection at its front, absorbs 1.7 by direct transitions. With only the radiative loss of a perfect absorber with that gap, a film's efficiency would be 4.0%."]}, "run_times": {"this_property": ["HSE06 single point with band energies (11 atoms, 48 k-points, bands at 3 k-points): 27 s on 16 vCPUs (Intel Xeon).", "r²SCAN+rVV10 single point with independent-particle optics (11 atoms, 60 k-points, 116 bands, k·p interpolation between the k-points): 77 s on 4 vCPUs (Intel Xeon).", "r²SCAN+rVV10 single point with independent-particle optics (11 atoms, 60 k-points, 1 k-point for the optics, 25 empty bands): 40 s on 4 vCPUs (Intel Xeon).", "Together these used 15 vCPU-minutes."]}}